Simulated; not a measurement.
{"formula": "LaY3O6", "space_group": "Ia-3", "property": "infrared spectrum", "method": {"name": "r²SCAN, from the harmonic vibrations at Γ and the Born charges", "program": "dft", "known_error": "In our tests of r²SCAN on 200 measured infrared and Raman lines of 41 crystals, half of the frequencies were within 1.6% and nine in ten within 7%, soft ones worst, but no intensity was compared with a measurement."}, "notes": ["By symmetry, the optical modes are 4Ag + 4Eg + 14Tg, seen in Raman spectra alone; 16Tu, seen in infrared spectra alone; and 5Au + 5Eu, seen in neither.", "The lines are at their harmonic, transverse frequencies. Stability away from Γ wasn't calculated. Intensities are areas, averaged over directions and for a mole of the formula as it's written. A relative one has the largest as 100, and is null where symmetry forbids the line. Only the main shares of the kinetic energy are given. A line with no motion named may still stretch bonds.", "The remaining notes are on the crystal's structure and ground state.", "The gap in r²SCAN is typically 20 to 30% too narrow, by our tests."], "structure": {"cell": {"a": 10.801}, "sites": [["La", "8a", 0, 0, 0], ["Y", "24d", 0.2787, 0, 0.25], ["O", "48e", 0.1046, 0.1466, 0.6312]], "relaxed_in": "r²SCAN", "starting_structure": "an ordered model of a disordered alloy, made by putting other elements into a structure from the Materials Project or the Crystallography Open Database and relaxing it with the learned potential PET-OMat"}, "values": {"infrared_active_lines": 16, "strongest_line_cm-1": 352, "its_intensity_km_per_mol": 3924, "total_intensity_km_per_mol": 8585, "highest_polar_longitudinal_frequency_cm-1": 605, "lines": [{"frequency_cm-1": 71, "symmetry": "Au", "relative_intensity": null, "raman_active": false, "kinetic_energy": "La 82%"}, {"frequency_cm-1": 84, "symmetry": "Tu", "relative_intensity": 1, "raman_active": false, "kinetic_energy": "La 75%, Y 17%"}, {"frequency_cm-1": 108, "symmetry": "Eu", "relative_intensity": null, "raman_active": false, "kinetic_energy": "La 55%, Y 38%"}, {"frequency_cm-1": 123, "symmetry": "Tg", "relative_intensity": null, "raman_active": true, "kinetic_energy": "Y 93%"}, {"frequency_cm-1": 124, "symmetry": "Tu", "relative_intensity": 0, "raman_active": false, "kinetic_energy": "La 69%, Y 24%"}, {"frequency_cm-1": 133, "symmetry": "Tg", "relative_intensity": null, "raman_active": true, "kinetic_energy": "Y 90%"}, {"frequency_cm-1": 143, "symmetry": "Tu", "relative_intensity": 0, "raman_active": false, "kinetic_energy": "Y 51%, La 41%"}, {"frequency_cm-1": 147, "symmetry": "Ag", "relative_intensity": null, "raman_active": true, "kinetic_energy": "Y 87%"}, {"frequency_cm-1": 158, "symmetry": "Tu", "relative_intensity": 0, "raman_active": false, "kinetic_energy": "Y 72%, La 17%"}, {"frequency_cm-1": 180, "symmetry": "Tg", "relative_intensity": null, "raman_active": true, "kinetic_energy": "Y 89%"}, {"frequency_cm-1": 184, "symmetry": "Tu", "relative_intensity": 0, "raman_active": false, "kinetic_energy": "Y 94%"}, {"frequency_cm-1": 193, "symmetry": "Eg", "relative_intensity": null, "raman_active": true, "kinetic_energy": "Y 90%"}, {"frequency_cm-1": 209, "symmetry": "Tu", "relative_intensity": 4, "raman_active": false, "kinetic_energy": "Y 45%, La 29%, O 26%"}, {"frequency_cm-1": 210, "symmetry": "Tg", "relative_intensity": null, "raman_active": true, "kinetic_energy": "Y 84%, O 16%"}, {"frequency_cm-1": 212, "symmetry": "Au", "relative_intensity": null, "raman_active": false, "kinetic_energy": "Y 73%"}, {"frequency_cm-1": 214, "symmetry": "Eu", "relative_intensity": null, "raman_active": false, "kinetic_energy": "Y 53%, La 38%"}, {"frequency_cm-1": 233, "symmetry": "Tg", "relative_intensity": null, "raman_active": true, "kinetic_energy": "Y 90%"}, {"frequency_cm-1": 248, "symmetry": "Tu", "relative_intensity": 59, "raman_active": false, "kinetic_energy": "O 57%, Y 30%", "motion": "stretches Y–O"}, {"frequency_cm-1": 266, "symmetry": "Tg", "relative_intensity": null, "raman_active": true, "kinetic_energy": "O 92%", "motion": "stretches Y–O"}, {"frequency_cm-1": 269, "symmetry": "Tu", "relative_intensity": 25, "raman_active": false, "kinetic_energy": "Y 59%, O 31%"}, {"frequency_cm-1": 276, "symmetry": "Tg", "relative_intensity": null, "raman_active": true, "kinetic_energy": "O 89%", "motion": "stretches Y–O"}, {"frequency_cm-1": 285, "symmetry": "Au", "relative_intensity": null, "raman_active": false, "kinetic_energy": "O 91%", "motion": "stretches La–O"}, {"frequency_cm-1": 289, "symmetry": "Tu", "relative_intensity": 3, "raman_active": false, "kinetic_energy": "O 82%", "motion": "stretches Y–O"}, {"frequency_cm-1": 294, "symmetry": "Eg", "relative_intensity": null, "raman_active": true, "kinetic_energy": "O 96%", "motion": "stretches Y–O"}, {"frequency_cm-1": 304, "symmetry": "Tu", "relative_intensity": 9, "raman_active": false, "kinetic_energy": "O 87%", "motion": "stretches Y–O"}, {"frequency_cm-1": 323, "symmetry": "Eu", "relative_intensity": null, "raman_active": false, "kinetic_energy": "O 97%", "motion": "stretches Y–O"}, {"frequency_cm-1": 327, "symmetry": "Tg", "relative_intensity": null, "raman_active": true, "kinetic_energy": "O 97%", "motion": "stretches Y–O"}, {"frequency_cm-1": 330, "symmetry": "Tu", "relative_intensity": 1, "raman_active": false, "kinetic_energy": "O 87%"}, {"frequency_cm-1": 343, "symmetry": "Ag", "relative_intensity": null, "raman_active": true, "kinetic_energy": "O 92%", "motion": "stretches Y–O"}, {"frequency_cm-1": 352, "symmetry": "Tu", "relative_intensity": 100, "raman_active": false, "kinetic_energy": "O 87%", "motion": "stretches La–O and Y–O"}, {"frequency_cm-1": 358, "symmetry": "Eg", "relative_intensity": null, "raman_active": true, "kinetic_energy": "O 94%", "motion": "stretches La–O and Y–O"}, {"frequency_cm-1": 360, "symmetry": "Tg", "relative_intensity": null, "raman_active": true, "kinetic_energy": "O 94%"}, {"frequency_cm-1": 370, "symmetry": "Eu", "relative_intensity": null, "raman_active": false, "kinetic_energy": "O 93%", "motion": "stretches La–O"}, {"frequency_cm-1": 378, "symmetry": "Tg", "relative_intensity": null, "raman_active": true, "kinetic_energy": "O 92%", "motion": "stretches Y–O"}, {"frequency_cm-1": 383, "symmetry": "Tu", "relative_intensity": 3, "raman_active": false, "kinetic_energy": "O 97%"}, {"frequency_cm-1": 398, "symmetry": "Ag", "relative_intensity": null, "raman_active": true, "kinetic_energy": "O 95%", "motion": "stretches Y–O"}, {"frequency_cm-1": 418, "symmetry": "Tg", "relative_intensity": null, "raman_active": true, "kinetic_energy": "O 94%", "motion": "stretches Y–O"}, {"frequency_cm-1": 424, "symmetry": "Au", "relative_intensity": null, "raman_active": false, "kinetic_energy": "O 93%", "motion": "stretches Y–O"}, {"frequency_cm-1": 425, "symmetry": "Tu", "relative_intensity": 2, "raman_active": false, "kinetic_energy": "O 98%", "motion": "stretches Y–O"}, {"frequency_cm-1": 441, "symmetry": "Tg", "relative_intensity": null, "raman_active": true, "kinetic_energy": "O 98%", "motion": "stretches Y–O"}, {"frequency_cm-1": 455, "symmetry": "Tu", "relative_intensity": 0, "raman_active": false, "kinetic_energy": "O 99%", "motion": "stretches Y–O"}, {"frequency_cm-1": 481, "symmetry": "Au", "relative_intensity": null, "raman_active": false, "kinetic_energy": "O 97%", "motion": "stretches Y–O"}, {"frequency_cm-1": 524, "symmetry": "Tg", "relative_intensity": null, "raman_active": true, "kinetic_energy": "O 94%", "motion": "stretches La–O and Y–O"}, {"frequency_cm-1": 540, "symmetry": "Tu", "relative_intensity": 9, "raman_active": false, "kinetic_energy": "O 95%", "motion": "stretches Y–O"}, {"frequency_cm-1": 546, "symmetry": "Ag", "relative_intensity": null, "raman_active": true, "kinetic_energy": "O 100%", "motion": "stretches La–O"}, {"frequency_cm-1": 554, "symmetry": "Eg", "relative_intensity": null, "raman_active": true, "kinetic_energy": "O 100%", "motion": "stretches Y–O"}, {"frequency_cm-1": 568, "symmetry": "Eu", "relative_intensity": null, "raman_active": false, "kinetic_energy": "O 95%", "motion": "stretches Y–O"}, {"frequency_cm-1": 572, "symmetry": "Tg", "relative_intensity": null, "raman_active": true, "kinetic_energy": "O 95%", "motion": "stretches Y–O"}]}, "ground_state": {"method": "r²SCAN", "program": "dft", "energy_above_hull_meV_per_atom": 26, "magnetic_order": "none"}, "notes_on_the_results": {"notes": ["The Born charges, as means over directions and each element's atoms, are 4.02 for La, 3.64 for Y and −2.49 for O. A flat surface's strongest phonon polariton, at which the permittivity is −1, lies at 575 cm⁻¹."]}, "run_times": {"this_property": ["r²SCAN DFPT Γ-point phonons, permittivity and Born charges with their ground state (40 atoms, 3×3×3 k-mesh, 3×3×3 k-mesh for the density and further k-points of its own for the field's response): 2.1 min on 16 vCPUs (AMD EPYC)."]}}